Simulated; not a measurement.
{"formula": "Cr3Co3B4", "space_group": "Amm2", "property": "electric field gradients and quadrupole couplings", "method": {"name": "r²SCAN", "program": "dft", "known_error": "In our tests on 74 crystals, none a known magnet or with a U, 83 quadrupole couplings lay typically 10% from the measured ones, but small ones can be far off, and in four salts with nearly degenerate d orbitals Fe's Mössbauer splittings were mostly 1.6 to 3 times too large."}, "notes": ["The gradients are for atoms at rest. Vzz is the tensor's principal value of largest size. A coupling is the size of eQVzz/h, for the isotope's tabulated quadrupole moment Q (Stone, IAEA, INDC(NDS)-0833, 2021). A site's number counts its element's sites in the structure's order.", "The gradients are those of the magnetic state, whose order, uneven filling of the orbitals or slight distortion can give a site a gradient or an asymmetry that the structure's symmetry forbids. Where it makes a site's atoms differ, the largest is given. An NQR line leaves out the hyperfine field of that order, which would split it.", "The remaining notes are on the crystal's structure and ground state.", "r²SCAN puts the magnetic metals Cr, Fe and Co too low in energy beside many of their compounds, so one that has been made can seem unstable, most of all where that element is among its competing phases.", "r²SCAN can give a metal moments that are too large, or that the real one lacks, and can choose the wrong order."], "caution": "Some of these results are doubtful; see the notes after them.", "values": {"sites": {"Cr1": {"Vzz_1e21_V_per_m2": 0.65, "asymmetry": 0.16, "isotope": "53Cr", "quadrupole_coupling_size_MHz": 2.34, "highest_NQR_line_MHz": 1.18}, "Cr2": {"Vzz_1e21_V_per_m2": 2.46, "asymmetry": 0.59, "isotope": "53Cr", "quadrupole_coupling_size_MHz": 8.92, "highest_NQR_line_MHz": 4.71}, "Co1": {"Vzz_1e21_V_per_m2": -2.6, "asymmetry": 0.6, "isotope": "59Co", "quadrupole_coupling_size_MHz": 26.4, "highest_NQR_line_MHz": 5.44}, "Co2": {"Vzz_1e21_V_per_m2": 1.19, "asymmetry": 0.29, "isotope": "59Co", "quadrupole_coupling_size_MHz": 12.0, "highest_NQR_line_MHz": 2.56}, "B1": {"Vzz_1e21_V_per_m2": 0.15, "asymmetry": 0.94, "Vzz_axis": "along c (towards a neighbouring B)", "isotope": "11B", "quadrupole_coupling_size_MHz": 0.149, "highest_NQR_line_MHz": 0.085}, "B2": {"Vzz_1e21_V_per_m2": 0.2, "asymmetry": 0.04, "Vzz_axis": "along c (towards a neighbouring B)", "isotope": "11B", "quadrupole_coupling_size_MHz": 0.194, "highest_NQR_line_MHz": 0.097}, "B3": {"Vzz_1e21_V_per_m2": -0.33, "asymmetry": 0.45, "Vzz_axis": "at 32° to its shortest bond (to B)", "isotope": "11B", "quadrupole_coupling_size_MHz": 0.326, "highest_NQR_line_MHz": 0.168}}}, "structure": {"cell": {"a": 3.16, "b": 7.512, "c": 7.336}, "sites": [["Cr", "2a", 0, 0, 0], ["Cr", "4d", 0, 0.1769, 0.3301], ["Co", "2a", 0, 0, 0.6504], ["Co", "4e", 0.5, 0.2476, 0.0781], ["B", "2b", 0.5, 0, 0.2115], ["B", "2b", 0.5, 0, 0.4587], ["B", "4e", 0.5, 0.1177, 0.8223]], "relaxed_in": "r²SCAN", "starting_structure": "a calculated one, made by putting other elements into a structure from the Materials Project or the Crystallography Open Database and relaxing it with the learned potential PET-OMat"}, "ground_state": {"method": "r²SCAN", "program": "dft", "energy_above_hull_meV_per_atom": 60, "magnetic_order": "ferrimagnetic", "kind_of_order_is_decided_in_this_method": false}, "notes_on_the_results": {"notes": ["By Löwdin's projections, B1's p orbital along the axis of Vzz holds 0.86 electrons, and the two across it 0.94 each on average; B2's p orbital along the axis of Vzz holds 0.85 electrons, and the two across it 0.95 each on average; B3's p orbital along the axis of Vzz holds 0.91 electrons, and the two across it 0.92 each on average. These counts move charge from anions to cations, so they compare only between sites with like neighbours, and to about 0.03 electron. In our tests an imbalance of under 0.2 electron followed the gradient poorly.", "At Cr1, Cr2, Co1 and Co2, a coarser mesh of k-points may change the gradient by up to a quarter, or by 0.04 × 10²¹ V/m² where it is small.", "Where the asymmetry is near 1, Vzz's sign and axis say little.", "The remaining notes are on the crystal's structure and ground state.", "The magnetic order is undecided, since the lowest states are too close to rank with confidence."]}, "run_times": {"this_property": ["r²SCAN single point with electric field gradients, 2 runs (10 atoms, spin-polarised): 1.9 min (2,016 k-points) and 4.2 min (4,356 k-points) on 16 vCPUs (AMD EPYC).", "r²SCAN single point (10 atoms, 1,000 k-points, spin-polarised): 1.9 min on 16 vCPUs (AMD EPYC).", "Together these used 2.1 vCPU-hours."]}}